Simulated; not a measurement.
{"formula": "Na2Te2O7", "space_group": "Imma", "property": "Seebeck coefficient against doping and temperature", "of": {"carriers": "electrons"}, "method": {"name": "Boltzmann equation at a constant relaxation time, on HSE06's bands with spin–orbit coupling, as our own script fitted them to its levels and r²SCAN's", "program": "The DFT code and BoltzTraP2 26.3.1", "known_error": "In our only tests with gaps over 1 eV in r²SCAN, on three oxides and TiCoSb, whose gaps reach 2.2 eV, it fell short of all 14 measured coefficients, typically by a third."}, "notes": ["BoltzTraP2 interpolated the bands from 101 k-points that symmetry leaves distinct, and misses further points near the edges by about 1 meV.", "Each mass is that of one parabolic band with as many electrons and the same conductivity or Seebeck coefficient.", "The values without an axis are for grains of all orientations side by side.", "While one sign of carrier conducts, the coefficient depends on how the relaxation time changes with energy, and not on its length. The second set of values has scattering in proportion to the density of states, which in doped crystals missed measurements by more, nearly always falling short, and sometimes had the wrong sign.", "The highest power factor is sought among the dopings of 10¹⁷ to 10²¹ per cm³ that give the coefficient the carriers' own sign, and leave the Fermi level within 0.5 eV of the gap.", "Doping only moves the Fermi level in the static crystal's bands, which is crude at 10²¹ per cm³. Phonon drag and polarons are left out, and whether the crystal can be so doped or so heated isn't calculated.", "The remaining notes are on the crystal's structure and ground state.", "The gap in r²SCAN is typically 20 to 30% too narrow, by our tests."], "caution": "Some of these results are doubtful; see the notes after them.", "structure": {"cell": {"a": 7.251, "b": 10.124, "c": 7.46}, "sites": [["Na", "4a", 0, 0, 0], ["Na", "4c", 0.25, 0.25, 0.25], ["Te", "4b", 0, 0, 0.5], ["Te", "4d", 0.25, 0.25, 0.75], ["O", "4e", 0, 0.25, 0.8406], ["O", "8h", 0, 0.0815, 0.2816], ["O", "16j", 0.2069, 0.1208, 0.5689]], "relaxed_in": "r²SCAN", "starting_structure": "a calculated one from the Materials Project"}, "values": {"net_doping_per_cm3": [1e+18, 1e+19, 1e+20, 1e+21], "seebeck_coefficient_microvolt_per_K": {"300 K": [-389, -200, -62, null], "600 K": [-480, -285, -115, null], "900 K": [-534, -338, -156, null]}, "seebeck_coefficient_with_scattering_by_density_of_states_microvolt_per_K": {"300 K": [-340, -157, -38, null], "600 K": [-430, -237, -77, null], "900 K": [-482, -286, -111, null]}, "seebeck_coefficient_by_axis_microvolt_per_K": {"a": {"300 K": [-389, -200, -63, null], "600 K": [-481, -286, -116, null], "900 K": [-536, -339, -158, null]}, "b": {"300 K": [-390, -201, -63, null], "600 K": [-481, -286, -116, null], "900 K": [-536, -339, -158, null]}, "c": {"300 K": [-388, -199, -61, null], "600 K": [-478, -282, -112, null], "900 K": [-530, -334, -152, null]}}, "conductivity_over_relaxation_time_1e18_per_ohm_m_s": {"300 K": [0.062, 0.62, 5.8, null], "600 K": [0.06, 0.6, 5.7, null], "900 K": [0.058, 0.58, 5.6, null]}, "conductivity_over_relaxation_time_by_axis_1e18_per_ohm_m_s": {"a": {"300 K": [0.058, 0.57, 5.5, null], "600 K": [0.056, 0.56, 5.4, null], "900 K": [0.054, 0.54, 5.3, null]}, "b": {"300 K": [0.071, 0.71, 6.8, null], "600 K": [0.069, 0.69, 6.7, null], "900 K": [0.067, 0.67, 6.5, null]}, "c": {"300 K": [0.058, 0.57, 5.3, null], "600 K": [0.055, 0.55, 5.1, null], "900 K": [0.052, 0.52, 4.9, null]}}, "fermi_level_above_the_conduction_band_bottom_eV": {"300 K": [-0.05, 0.02, 0.17, null], "600 K": [-0.16, -0.03, 0.15, null], "900 K": [-0.29, -0.1, 0.13, null]}, "conductivity_mass_in_electron_masses": {"300 K": [0.45, 0.46, 0.48, null], "600 K": [0.47, 0.47, 0.49, null], "900 K": [0.49, 0.49, 0.51, null]}, "seebeck_mass_in_electron_masses": {"300 K": [0.44, 0.45, 0.46, null], "600 K": [0.45, 0.45, 0.46, null], "900 K": [0.46, 0.46, 0.46, null]}, "highest_power_factor_over_relaxation_time_1e10_W_per_m_K2_s": {"300 K": 2.8, "600 K": 7.6, "900 K": 14}, "doping_at_that_power_factor_per_cm3": {"300 K": 3e+19, "600 K": 7e+19, "900 K": 1e+20}, "seebeck_coefficient_at_that_power_factor_microvolt_per_K": {"300 K": -134, "600 K": -134, "900 K": -136}, "gap_of_these_bands_eV": 2.7}, "ground_state": {"method": "r²SCAN", "program": "dft", "energy_above_hull_meV_per_atom": 0, "magnetic_order": "none"}, "notes_on_the_results": {"notes": ["The bands are r²SCAN's, corrected by a fit to HSE06's own levels at 36 k-points. Near the edges the fit misses a point that is left out of it by about 2 meV, on average.", "The bands have a gap of 2.70 eV, against a gap of 1.62 eV in r²SCAN with spin–orbit coupling.", "Within 0.3 eV of their bottom, the conduction bands have minima at Γ (one valley).", "A null Seebeck coefficient at one doping is where the Fermi level would lie over 0.5 eV beyond the gap, which wasn't calculated."]}, "run_times": {"this_property": ["r²SCAN+SOC single point with band energies, 4 runs (22 atoms, 45 k-points): from 13 s (bands at 6 k-points) to 41 s (bands at 78 k-points) on 16 vCPUs (AMD EPYC), summing to 95 s.", "Gaussian-process model of a hybrid's correction to the bands, 3 runs: 1 to 2 s each on 4 vCPUs (AMD EPYC), summing to 4 s.", "HSE06+SOC single point with band energies, 3 runs (22 atoms, 16 k-points, light settings): from 47 s (bands at 9 k-points) to 75 s (bands at 12 k-points) on 32 vCPUs (AMD EPYC), summing to 3.1 min.", "BoltzTraP2, band interpolation and Boltzmann transport (22 atoms, 11 bands, 101 irreducible k-points): 6 s on 4 vCPUs (AMD EPYC).", "BoltzTraP2, band interpolation and search for valleys (22 atoms, 11 bands, 101 irreducible k-points): 3 s on 4 vCPUs (AMD EPYC).", "Together these used 2.1 vCPU-hours."]}}